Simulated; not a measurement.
{"formula": "Eu2Co3O8", "space_group": "C2/m", "property": "refractive index and optical absorption", "method": {"name": "r²SCAN+U by independent particles, moved to HSE06's gap, without excitons, local fields, phonons or spin–orbit coupling", "program": "dft", "known_error": "We have no test on magnets, and in our tests on 54 other crystals with direct gaps over 1.2 eV, it missed the refractive index measured below the gap by 3% on average."}, "notes": ["Spin–orbit coupling, which is left out, splits a partly filled f shell, and may change the gap and this spectrum markedly.", "HSE06 can hold up moments and open a false gap in a compound that is really a metal, as many with one d electron or a mixed valence are.", "The onsets share the error of HSE06's gap. In our tests on 44 magnetic insulators of 3d metals, HSE06 missed the measured gap, mostly an edge of absorption, by 0.7 eV on average, and was usually too wide.", "The remaining notes are on the crystal's structure and ground state.", "r²SCAN puts Eu's filled 4f levels too high, which narrows the gap of a compound of divalent Eu or closes it, and its volume can be 5% too small. It also binds trivalent Eu too weakly, by about 0.6 eV for each Eu atom beyond its usual error, in our test against measurement.", "Beside the open 4f shell of trivalent Ce, Eu or Yb, the gap in r²SCAN+U usually opens at the 4f levels, and was 4 to 8 times too narrow in our tests on five oxides.", "r²SCAN+U can choose the wrong magnetic order, or give one to a crystal that really has none."], "caution": "Some of these results are doubtful; see the notes after them.", "structure": {"cell": {"a": 10.901, "b": 5.83, "c": 4.959, "beta": 109.71}, "sites": [["Eu", "4i", 0.2788, 0, 0.8167], ["Co", "2a", 0, 0, 0], ["Co", "4h", 0, 0.2512, 0.5], ["O", "4i", 0.0956, 0, 0.4024], ["O", "4i", 0.3954, 0, 0.5389], ["O", "8j", 0.1011, 0.2192, 0.898]], "relaxed_in": "r²SCAN+U (U = 2.3 eV on Co)", "starting_structure": "a guess, made by putting other elements into another crystal's structure, and relaxing or resizing it with learned potentials"}, "values": {"refractive_index_at_long_wavelengths": 2.48, "electronic_permittivity": 6.15, "refractive_index_at_589_nm": 2.99, "refractive_index_at_589_nm_by_polarisation": {"at 50° from c": 2.51, "along b": 2.69, "at 30° from a": 3.65}, "birefringence_at_long_wavelengths": 0.411, "birefringence_at_589_nm": 1.149, "abbe_number": null, "onset_of_direct_absorption_at_1_per_μm_eV": 2.23, "onset_above_band_gap_eV": 0.01, "onset_of_direct_absorption_at_10_per_μm_eV": 2.23, "direct_absorption_at_589_nm_per_μm": 0, "efficiency_of_an_ideal_solar_cell_0.5_μm_thick_by_direct_absorption_percent": 17.8}, "ground_state": {"method": "r²SCAN+U", "program": "dft", "energy_above_hull_meV_per_atom": 70, "magnetic_order": "antiferromagnetic", "kind_of_order_is_decided_in_this_method": false}, "notes_on_the_results": {"notes": ["Every transition is moved up by 1.64 eV, which makes the least direct gap 2.23 eV, as in HSE06. That is also its band gap, to within 0.02 eV.", "The transition across r²SCAN+U's least direct gap is weak: its Kane energy 2|p|²/m is 0.01 eV, as a mean over polarisations. No transition at that point up to 3.0 eV higher has a mean Kane energy of 1 eV. But absorption is strong just above that gap, so the transition across the least direct gap doesn't describe the edge.", "The polarisations' onsets lie close together: their spread, from where one reaches 1 per μm to where all do, is 0.03 eV.", "Up to 9 eV, the mean ε₂, smoothed by 0.1 eV, has 5 peaks, of which the lowest in energy and the most prominent are 4.2 at 2.6 eV, 6.4 at 5.4 eV, 6.2 at 6.3 eV and 4.5 at 8.2 eV.", "The mean index doesn't rise from 656 nm to 486, where it is 2.77 and 2.62, so it has no Abbe number.", "Sunlight (AM1.5G) offers 10.3 mA/cm² above the band gap of 2.22 eV, of which a film 500 nm thick on a mirror, with no reflection at its front, absorbs 10.1. With only the radiative loss of a perfect absorber with that gap, a film's efficiency would be 17.8%. That is as uncertain as the absorption near the edge.", "The shift exceeds the gap that it corrects, so the strength of the absorption near the edge is uncertain. Where that absorption is strong, the index is uncertain too, even at long wavelengths. In a magnet one shift for all transitions is crude, and those within an ion's own shell, which colour many such crystals, are missing. r²SCAN+U misplaces the f levels of Eu, so the transitions from or to them are unreliable.", "The remaining notes are on the crystal's structure and ground state.", "Its Eu has a moment of about 6 μB, which marks it as trivalent, or nearly so. The real trivalent ion has no moment in its ground state, since its orbital moment, which is left out here, cancels its spin. r²SCAN+U also puts its one empty majority-spin 4f level at or just above the Fermi level, which closes any real gap or makes it far too narrow.", "The magnetic order is undecided, since the lowest states are too close to rank with confidence.", "The gap depends on the order: in r²SCAN+U and on the same k-points, another state, with a net moment of 13.0 μB per formula unit, has a gap that is 0.22 eV narrower."]}, "run_times": {"this_property": ["HSE06 single point with band energies (26 atoms, 30 k-points, bands at 6 k-points, spin-polarised): 1.8 min on 16 vCPUs (Intel Xeon).", "r²SCAN+U single point with independent-particle optics (26 atoms, 162 k-points, 280 bands, k·p interpolation between the k-points, spin-polarised): 4.6 min on 16 vCPUs (Intel Xeon).", "r²SCAN+U single point with independent-particle optics, with its SCF unconverged (26 atoms, 162 k-points, 1 k-point for the optics, 111 empty bands, spin-polarised): 4.4 min on 16 vCPUs (AMD EPYC).", "r²SCAN+U single point with independent-particle optics (26 atoms, 162 k-points, 1 k-point for the optics, 111 empty bands, spin-polarised): 8.5 min on 32 vCPUs (Intel Xeon).", "Together these used 7.4 vCPU-hours."]}}